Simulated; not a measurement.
{"formula": "Cu6MgO8", "space_group": "Fm-3m", "property": "phonon spectrum", "method": {"name": "harmonic phonons by finite displacements in r²SCAN", "program": "The DFT code for the forces and phonopy 4.13 for the interpolation, with our own scripts for the force constants and sums", "known_error": "In our tests on crystals that r²SCAN makes magnetic metals, the highest optical frequency at Γ, without any longitudinal shift, was typically 4% from the measured one and at worst 19% (12 crystals), but it gave a stable ferromagnet (hcp Co) a large imaginary mode in two programs."}, "notes": ["The force constants are from frozen waves at 5 distinct wavevectors, on a superlattice that is at least 12 Å across.", "Its magnetic state has less symmetry than its space group, as has any distortion that comes with it, which can split modes, and where it makes two kinds of one named point, the softer is listed.", "The electrons are smeared by 0.15 eV, which weakens any anomaly that comes from the Fermi surface.", "The sums over the modes are given whether or not the crystal survives to each temperature, and leave out anharmonicity, thermal expansion, the electrons' part and the spins' part.", "The forces are those of its calculated ferrimagnetic order at 0 K.", "The k-points can move a metal's low modes far: in our tests a denser mesh raised one by half in one metal, and made a large imaginary one real in another.", "The spectrum is that of this magnetic state, and weak moments that the real metal lacks could hide an instability.", "An instability that the Fermi surface causes between the calculated wavevectors could be missed, as could a weak one to a uniform strain.", "The Debye temperature is that of a Debye spectrum with the same mean frequency, and can lie far from the usual one, which rests on the sound waves.", "The dispersion's lines are in the reciprocal axes of the conventional cell, and run from Γ up to the wave that doubles the primitive cell. A point with * is interpolated, which is least sure for the lowest branches, and can make a real mode imaginary. The moments make some equivalent directions unlike. Each line is only one of those, and its indices don't say which.", "The remaining notes are on the crystal's structure and ground state.", "Without a U, r²SCAN can turn an insulating oxide or halide with moments into a metal.", "r²SCAN can give a metal moments that are too large, or that the real one lacks, and can choose the wrong order."], "caution": "Some of these results are doubtful; see the notes after them.", "values": {"has_imaginary_modes": false, "highest_frequency_cm-1": 620, "optical_frequencies_at_gamma_cm-1": [121, 138, 150, 153, 154, 195, 199, 200, 210, 216, 217, 248, 249, 258, 281, 314, 323, 339, 341, 345, 346, 408, 420, 456, 456, 460, 460, 470, 474, 481, 484, 498, 508, 527, 544, 544, 586, 605, 609, 610, 616, 620], "frequencies_at_zone_boundary_cm-1": {"X": [75, 77, 130, 145, 152, 154, 155, 162, 173, 175, 176, 184, 214, 224, 267, 267, 268, 269, 283, 288, 296, 305, 406, 420, 424, 427, 427, 428, 455, 468, 505, 507, 509, 516, 518, 528, 532, 551, 557, 565, 567, 575, 584, 595, 619], "L": [76, 80, 110, 114, 155, 155, 172, 175, 177, 181, 187, 201, 211, 214, 217, 218, 263, 290, 310, 311, 318, 327, 374, 376, 427, 434, 442, 452, 465, 465, 476, 479, 504, 508, 511, 515, 544, 552, 567, 572, 572, 583, 590, 611, 616]}, "dispersion_cm-1": {"(ζ, 0, 0)": {"ζ = 0": [0, 0, 0, 121, 138, 150, 153, 154, 195, 199, 200, 211, 216, 217, 248, 249, 258, 281, 314, 323, 339, 341, 345, 346, 408, 420, 455, 456, 460, 461, 470, 474, 481, 484, 498, 508, 527, 544, 545, 586, 605, 609, 610, 616, 620], "ζ = 1/2*": [50, 51, 116, 131, 152, 153, 155, 159, 178, 180, 191, 193, 201, 217, 246, 251, 257, 291, 311, 317, 319, 326, 359, 362, 407, 435, 455, 461, 462, 475, 476, 488, 492, 496, 506, 521, 534, 537, 546, 582, 591, 597, 599, 612, 615], "ζ = 1": [78, 80, 132, 148, 152, 154, 159, 163, 172, 176, 178, 187, 215, 220, 259, 265, 266, 267, 273, 291, 298, 303, 406, 413, 418, 430, 436, 439, 464, 470, 507, 509, 517, 525, 526, 526, 527, 551, 563, 566, 568, 574, 575, 599, 613]}, "(ζ, ζ, 0)": {"ζ = 0": [0, 0, 0, 121, 138, 150, 153, 154, 195, 199, 200, 211, 216, 217, 248, 249, 258, 281, 314, 323, 339, 341, 345, 346, 408, 420, 455, 456, 460, 461, 470, 474, 481, 484, 498, 508, 527, 544, 545, 586, 605, 609, 610, 616, 620], "ζ = 1/2*": [72, 76, 118, 134, 145, 148, 154, 165, 180, 182, 185, 208, 214, 214, 221, 237, 279, 289, 297, 305, 313, 320, 355, 368, 420, 437, 456, 458, 460, 462, 477, 499, 499, 514, 520, 526, 533, 536, 540, 582, 586, 588, 590, 595, 616], "ζ = 1": [75, 77, 130, 145, 152, 154, 155, 162, 173, 175, 176, 184, 214, 224, 267, 267, 268, 269, 283, 288, 296, 305, 406, 420, 424, 427, 427, 428, 455, 468, 505, 507, 509, 516, 518, 528, 532, 551, 557, 565, 567, 575, 584, 595, 619]}, "(ζ, ζ, ζ)": {"ζ = 0": [0, 0, 0, 121, 138, 150, 153, 154, 195, 199, 200, 211, 216, 217, 248, 249, 258, 281, 314, 323, 339, 341, 345, 346, 408, 420, 455, 456, 460, 461, 470, 474, 481, 484, 498, 508, 527, 544, 545, 586, 605, 609, 610, 616, 620], "ζ = 1/4*": [44, 45, 98, 128, 135, 152, 158, 161, 184, 190, 194, 198, 199, 212, 240, 241, 262, 312, 317, 321, 327, 328, 337, 343, 414, 439, 449, 458, 465, 469, 469, 474, 475, 506, 508, 514, 523, 545, 546, 583, 600, 601, 603, 604, 613], "ζ = 1/2": [80, 80, 109, 112, 152, 157, 172, 174, 176, 176, 180, 207, 210, 213, 215, 215, 269, 296, 305, 313, 319, 321, 357, 365, 418, 432, 447, 455, 466, 474, 478, 479, 480, 514, 517, 519, 540, 546, 557, 571, 585, 587, 591, 597, 608]}}, "density_of_states": {"bin_width_cm-1": 40, "percent_of_modes": [0, 3, 3, 9, 10, 8, 5, 9, 2, 3, 5, 11, 10, 9, 9, 5]}, "mean_frequency_cm-1": 357, "mean_frequency_by_element_cm-1": {"Cu": 242, "Mg": 272, "O": 455}, "debye_temperature_of_the_mean_frequency_K": 685, "widest_gap_cm-1": 0, "zero_point_energy_meV_per_atom": 66.5, "vibrational_free_energy_meV_per_atom": {"50 K": 66, "100 K": 65, "200 K": 57, "298 K": 42, "600 K": -41, "1000 K": -206}, "vibrational_entropy_J_per_K_mol_atoms": {"50 K": 0.9, "100 K": 4.0, "200 K": 11.5, "298 K": 18.3, "600 K": 33.3, "1000 K": 45.5}, "isochoric_heat_capacity_J_per_K_mol_atoms": {"50 K": 2.3, "100 K": 7.1, "200 K": 14.9, "298 K": 19.1, "600 K": 23.2, "1000 K": 24.3}, "isochoric_specific_heat_at_298_K_J_per_g_K": 0.537, "mean_on_site_force_constant_N_per_m": {"Cu": 291, "Mg": 110, "O": 211}, "rms_displacement_along_one_axis_at_298_K_Å": {"Cu": 0.075, "Mg": 0.083, "O": 0.083}, "rms_displacement_along_one_axis_at_0_K_Å": {"Cu": 0.039, "Mg": 0.053, "O": 0.054}}, "structure": {"cell": {"a": 9}, "sites": [["Cu", "24d", 0, 0.25, 0.25], ["Mg", "4a", 0, 0, 0], ["O", "32f", 0.1411, 0.1411, 0.1411]], "relaxed_in": "r²SCAN", "starting_structure": "a calculated one, made by putting other elements into a structure from the Materials Project or the Crystallography Open Database and relaxing it with the learned potential PET-OMat"}, "ground_state": {"method": "r²SCAN", "program": "dft", "energy_above_hull_meV_per_atom": 16, "magnetic_order": "ferrimagnetic", "kind_of_order_is_decided_in_this_method": false}, "notes_on_the_results": {"notes": ["The zone's boundary is listed only where a wave doubles the cell. The softest mode there has 71% of its kinetic energy on Cu and 29% on O, and moves the atoms mostly across the wavevector.", "The spectrum has no gap wider than 6 cm⁻¹.", "It's calculated as a metal, without LO–TO splitting, so if the real crystal has a gap, the top of each band of modes may be too low.", "The remaining notes are on the crystal's structure and ground state.", "The magnetic order is undecided, since the lowest states are too close to rank with confidence.", "In its magnetic order, a distortion strains the crystal by up to 0.7% and shifts atoms by up to 0.03 Å, which is averaged out in the structure that is given."]}, "run_times": {"this_property": ["r²SCAN single point, 69 runs (spin-polarised): from 20 s (15 atoms, 8×8×8 k-mesh) to 6.9 min (30 atoms, 256 k-points) on 16 vCPUs, summing to 3.1 h.", "phonopy, phonon spectrum and thermal properties from given force constants (15 atoms): 3 s on 4 vCPUs (AMD EPYC).", "phonopy, phonon density of states from given force constants (15 atoms): 2 s on 4 vCPUs (AMD EPYC).", "phonopy, phonon dispersion from given force constants (15 atoms): 2 s on 4 vCPUs (AMD EPYC).", "Together these used 50 vCPU-hours."]}}